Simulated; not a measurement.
{"formula": "Co7NiSi16", "space_group": "Fm-3m", "property": "orbital make-up of the electronic states", "method": {"name": "r²SCAN, with Löwdin's projections of the states", "program": "our DFT code", "known_error": "In our tests on 61 crystals, our DFT code and VASP agreed within 0.05 eV on a centre and 1 point on a share nine times in ten, but another choice of orbitals often changes a share by 10 to 60% of itself, and typically moves a centre by 0.1 eV, or by 0.3 for an early metal's d and 0.7 for a metal's p."}, "notes": ["Our DFT code projects the states on free atoms' orbitals, made orthogonal by Löwdin's method, and our own script averages over energy, so counts and shares are approximate.", "A shell's centre is the mean energy of the middle 80% of its filled states, over all its element's atoms, and its marks are the means around their 10% and 90% points. Its count includes its share of the bonds, so a formally empty shell has one too.", "Energies are from the Fermi level, and states are counted down to −12 eV, or −17 for Si 3p. A shell may have gaps between its marks, so its centre is a mean and needn't be a level. Weight in a distant band can pull a mark far out, and the centre too.", "Densities of states are of both spins, and are converged to about 5%, except beside narrow peaks and in dips. Those at the Fermi level are averaged over about 0.1 eV, so beside a steep edge they take in its tail.", "The rest of the states lies in shells that aren't named, such as most elements' outer s, or in no orbital, as between the atoms. Most metals' empty p shells aren't projected on, so their neighbours' counts and shares take in part of that weight."], "structure": {"cell": {"a": 10.639}, "sites": [["Co", "4a", 0, 0, 0], ["Co", "24d", 0, 0.25, 0.25], ["Ni", "4b", 0.5, 0.5, 0.5], ["Si", "32f", 0.1248, 0.1248, 0.1248], ["Si", "32f", 0.3737, 0.3737, 0.3737]], "relaxed_in": "r²SCAN", "starting_structure": "an ordered model of a disordered alloy, made by putting other elements into a structure from the Materials Project or the Crystallography Open Database and relaxing it with the learned potential PET-OMat"}, "values": {"filled_shells": {"Co 3d": {"electrons_per_atom": 8.1, "centre_eV": -2.31, "lower_mark_eV": -4.8, "upper_mark_eV": -0.9}, "Ni 3d": {"electrons_per_atom": 8.9, "centre_eV": -3.21, "lower_mark_eV": -5.2, "upper_mark_eV": -1.8}, "Si 3p": {"electrons_per_atom": 2.8, "centre_eV": -4.65, "lower_mark_eV": -9.6, "upper_mark_eV": -1.0}}, "states_at_the_fermi_level_per_eV_per_atom": 0.31, "mean_states_per_eV_per_atom_in_ranges_from_the_fermi_level": {"−1.5 to 0 eV": 0.64, "−0.3 to 0 eV": 0.33, "0 to 0.3 eV": 0.25, "0 to 1.5 eV": 0.16}, "shares_at_the_fermi_level_percent": {"Si 3p": 43, "Co 3d": 39, "Ni 3d": 2, "the rest": 15}, "states_at_the_fermi_level_per_eV_per_atom_of_its_element": {"Co 3d": 0.41, "Ni 3d": 0.16, "Si 3p": 0.2}}, "ground_state": {"method": "r²SCAN", "program": "our DFT code", "energy_above_hull_meV_per_atom": 0, "magnetic_order": "none"}, "notes_on_the_results": {"notes": ["Within 1.5 eV of the Fermi level the density of states, per eV and atom and averaged over about 0.1 eV, is highest (0.90) at the lower end of that range. Within 1.5 eV of the Fermi level it is lowest (0.086) at +1.30 eV."]}, "run_times": {"this_property": ["Our DFT code, r²SCAN single point with density of states (24 atoms, 6×6×6 k-mesh, 11×11×11 k-mesh for the density of states): 15 s on 16 vCPUs (AMD EPYC)."]}}